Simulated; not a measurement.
{"formula": "Fe2Co3Ir2", "space_group": "C2/m", "property": "Mössbauer parameters", "of": {"nucleus": "193Ir"}, "method": {"name": "r²SCAN", "program": "dft", "known_error": "These runs use the DFT code's usual PAW data, as the ground state did."}, "notes": ["The hyperfine field rests on the calculated magnetic order, leaves out its orbital and dipolar parts, which can be as large, and isn't given as a value. It has hardly been tested at this nucleus, and may be several times off.", "Spin–orbit coupling is left out, which can move the gradients at and beside Ir. In our tests it moved some heavy elements' by next to nothing, and Bi's in Bi₂Se₃ by over half.", "The gradients are those of the magnetic state, whose order, uneven filling of the orbitals or slight distortion can give a site a gradient or an asymmetry that the structure's symmetry forbids.", "Where the asymmetry is near 1, the signs and Vzz's axis say little.", "The remaining notes are on the crystal's structure and ground state.", "r²SCAN puts the magnetic metals Cr, Fe and Co too low in energy beside many of their compounds, so one that has been made can seem unstable, most of all where that element is among its competing phases.", "r²SCAN can give a metal moments that are too large, or that the real one lacks, and can choose the wrong order."], "caution": "The crystal's structure or ground state is in some doubt; see the notes after the results.", "values": {"sites": {"Ir": {"isomer_shift_mm_per_s": 0.74, "quadrupole_splitting_mm_per_s": 0.68, "Vzz_1e21_V_per_m2": 4.01, "asymmetry": 0.81, "Vzz_axis": "along b", "contact_hyperfine_field_T": null}}}, "structure": {"cell": {"a": 8.342, "b": 3.61, "c": 5.782, "beta": 97.65}, "sites": [["Fe", "4i", 0.4252, 0, 0.2688], ["Co", "2a", 0, 0, 0], ["Co", "4i", 0.2883, 0, 0.8642], ["Ir", "4i", 0.1415, 0, 0.4268]], "relaxed_in": "r²SCAN", "starting_structure": "a calculated one from the Alexandria database"}, "ground_state": {"method": "r²SCAN", "program": "dft", "energy_above_hull_meV_per_atom": 127, "magnetic_order": "ferromagnetic", "kind_of_order_is_decided_in_this_method": false}, "notes_on_the_results": {"notes": ["The parameters are for atoms at rest. Velocities are for the γ ray of 73 keV. The splitting has the sign of eQVzz, for the ground level's tabulated quadrupole moment Q of +751 mb (Stone, IAEA, INDC(NDS)-0833, 2021).", "At Ir the calculation gives a contact hyperfine field of −113.4 T, counted as positive along the crystal's net spin moment.", "By Löwdin's projections in the DFT code, Ir's d orbitals hold 8.07 electrons, and dxy + dx²−y² − (dxz + dyz)/2 − dz² is −0.02, with z along the axis of Vzz. These counts move charge from anions to cations, so they compare only between sites with like neighbours, and to about 0.03 electron. A positive imbalance makes Vzz more positive, but uneven p orbitals, which aren't counted, often outweigh it.", "The isomer shift is against Ir metal, from the density at the nucleus by a straight line that is fitted to the measured shifts of 7 sites. So few sites make the known error itself unsure, and five of them are complex ions, which we calculated in salts of our own choice.", "The remaining notes are on the crystal's structure and ground state.", "The magnetic order is undecided, since the lowest states are too close to rank with confidence."]}, "run_times": {"this_property": ["r²SCAN single point with electric field gradients (7 atoms, 4,608 k-points, spin-polarised): 88 s on 16 vCPUs (Intel Xeon).", "r²SCAN single point with electric field gradients on a coarser k-mesh as a check (7 atoms, 2,160 k-points, spin-polarised): 1.9 min on 16 vCPUs (Intel Xeon).", "r²SCAN single point (7 atoms, 1,296 k-points, spin-polarised): 1.9 min on 16 vCPUs (Intel Xeon).", "Together these used 83 vCPU-minutes."]}}